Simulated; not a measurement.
{"material": "amorphous SiO₂/largely crystalline HfO₂ with an oxide layer of 75% Th and 25% Mg", "family": "dipole layers between amorphous silica and largely crystalline hafnia", "design": {"dopant": "Th", "codopant": "Mg", "share": 25}, "added_cations_1e14_per_cm2": {"Mg": 1.81, "Th": 5.44}, "method": "Learned potentials made this structure. NEP89 quenched the two films, and PET-MAD relaxed them, and then, with every mass set to 25 u, melted the middle of the stack at 5000 K, held it at 3200 K for 4.5 ps, cooled it to 1400 K in 9 ps and then to 100 K, and relaxed it. r²SCAN at 500 eV (PAW, Γ point, dipole correction) then relaxed it for up to 12 steps, towards 0.12 eV/Å. Atoms tagged 0 stayed where the potentials put them, and those tagged 2 moved as one body. The undoped stacks' and crystalline oxides' values were calculated beforehand in the DFT code, with the same PAW files. A threshold shift is the vacuum step of a blank, which is the same stack with a layer of HfO₂, less this stack's.", "check_against_measurements": "This method missed its check: for six elements, differences between mean shifts were 0.32 V off, where 0.25 was allowed and predicting no change gives 0.44. That supports a large change's direction, and not its size. The other quantities are unchecked. No measured shift was compared for Th.", "limits": "There is no silicon channel, gate metal or fixed charge, and the layer was put at the interface by hand. The potentials have no explicit long-range electrostatics. PET-MAD's energies favour large dipoles more than r²SCAN's do, so it probably exaggerates differences between layers. The slab's free faces can set its gap. The melt's height is fixed by an assumed volume for each oxide, which the added thickness mostly repeats.", "note": "This is one small glass. Its step scatters from glass to glass by 0.6 to 1.2 V, depending on the layer, so only the mean of many is a prediction. A state's shares are as the DFT code divides it among the atoms, and another division would give other shares.", "zero_of_the_shifts": "The blank only adds HfO₂ to HfO₂, which should shift nothing, yet its vacuum step lies 0.26 ± 0.05 V from that of the stack with no layer, for an unknown cause. So the zero of these shifts is unsure by about that much, and those from the blank were mostly more negative than the measured ones.", "threshold_shift_of_all_cells_V": {"mean": -0.426, "standard_error": 0.066, "cells": 126, "mean_from_the_stack_with_no_layer": -0.151}, "r2SCAN": {"vacuum_step_hafnia_less_silica_eV": -0.617, "slab_gap_eV": 4.304, "highest_filled_state_shares": {"O": 0.95, "Si": 0.0, "Hf": 0.05, "Mg": 0.0, "Th": 0.0}, "lowest_empty_state_shares": {"O": 0.53, "Si": 0.05, "Hf": 0.22, "Mg": 0.01, "Th": 0.2}, "threshold_shift_V": -0.679, "largest_force_left_eV_per_angstrom": 0.056, "dopants": {"Mg": {"effective_coordination_number": 3.99, "oxygen_bond_angstrom": 1.986, "share_of_its_oxygens_on_Si": 0.56, "share_of_its_oxygens_on_Hf": 0.67}, "Th": {"effective_coordination_number": 5.73, "oxygen_bond_angstrom": 2.345, "share_of_its_oxygens_on_Si": 0.46, "share_of_its_oxygens_on_Hf": 0.68}}, "Si_O_Si_bridges": 40, "oxygens_on_one_Si": 16, "O_O_bonds": 0}, "structure_from_the_learned_potentials": {"cell_angstrom": [10.5, 10.5, 29.0], "elements": "O O Si O O O O Si O O O Si O O O Si O Si Si O O O O O O O Si O Si Si O O O Si O O Si O Si O Si O O O O Si O O Si O Si O O O O Si O O Si O O Si Si O O Si Si O Si Si O O O O Hf O O O O O O O O O Hf Hf O Hf Hf O O Hf O Hf O O O Hf O Hf Hf O O O O O O Hf Hf O O O Hf Hf O O Hf O Hf O O Hf O O O Hf O O O O Hf Hf O Hf O O O Hf O O O O Hf Hf O Mg O Th Th Th Th O O Th O O O O O O O Mg O O Th O", "tags": "1000100110000110010010110010011010101111100110011111001110000100111100112212111222122212111221121121212122212211121212112222122111122211211121211111111111111111111111", "positions_angstrom": [[6.37, 9.108, 9.785], [10.329, 9.98, 5.298], [3.38, 1.358, 6.001], [6.757, 5.049, 8.195], [0.907, 9.343, 9.657], [6.169, 8.656, 5.498], [4.841, 9.188, 7.68], [2.128, 6.736, 12.156], [6.229, 5.67, 15.695], [3.032, 5.545, 5.073], [8.821, 7.913, 5.374], [7.364, 7.682, 6.041], [7.902, 3.769, 6.226], [8.336, 7.401, 10.3], [4.008, 10.282, 13.522], [0.332, 0.782, 6.116], [10.494, 8.426, 7.406], [4.232, 2.068, 8.955], [10.331, 9.633, 8.495], [9.469, 2.91, 8.222], [9.535, 4.254, 10.554], [4.723, 3.605, 8.822], [5.749, 5.278, 10.675], [5.346, 0.893, 9.229], [10.488, 4.592, 6.518], [1.016, 7.548, 5.107], [0.65, 4.498, 10.599], [3.54, 8.05, 5.735], [9.413, 3.357, 6.661], [5.042, 5.733, 12.088], [1.765, 0.455, 11.479], [0.295, 0.471, 7.72], [1.285, 3.24, 11.411], [10.304, 8.426, 5.776], [3.476, 6.023, 11.642], [1.853, 0.997, 5.681], [2.118, 9.557, 10.703], [5.291, 3.35, 17.051], [4.609, 1.253, 13.188], [10.079, 4.394, 20.139], [2.341, 1.984, 11.466], [9.912, 2.078, 5.794], [6.963, 6.157, 5.738], [7.216, 3.199, 9.862], [1.112, 4.709, 9.074], [3.625, 4.202, 5.839], [1.872, 6.428, 7.238], [2.038, 8.281, 11.693], [7.75, 8.345, 9.177], [3.61, 9.558, 10.005], [6.076, 4.306, 9.45], [3.127, 2.094, 10.087], [3.558, 1.579, 7.608], [3.666, 2.724, 5.149], [8.618, 1.851, 13.343], [4.998, 9.787, 9.172], [1.97, 6.634, 13.742], [4.324, 0.111, 5.534], [2.386, 6.914, 5.755], [5.187, 4.408, 6.206], [7.48, 7.823, 7.641], [10.174, 8.681, 14.709], [4.714, 9.126, 6.079], [2.556, 3.998, 7.062], [9.058, 9.52, 15.596], [0.689, 0.976, 17.237], [8.834, 2.994, 9.726], [3.27, 4.221, 15.5], [6.7, 4.818, 6.584], [1.29, 4.928, 7.474], [0.801, 5.908, 11.466], [8.799, 9.644, 9.051], [6.278, 5.661, 23.863], [1.028, 8.415, 22.102], [1.146, 5.67, 19.743], [1.02, 5.687, 21.911], [2.104, 1.199, 16.424], [4.236, 2.039, 18.972], [8.836, 6.196, 18.232], [4.532, 8.417, 22.091], [4.531, 0.442, 21.906], [6.278, 0.411, 23.858], [6.204, 9.54, 20.109], [2.776, 5.662, 23.857], [9.781, 9.535, 22.4], [8.026, 1.698, 23.495], [2.766, 4.488, 20.204], [8.027, 6.947, 23.493], [4.615, 0.326, 19.838], [6.64, 0.725, 17.651], [0.925, 4.621, 17.894], [4.528, 1.7, 23.489], [4.527, 3.166, 22.1], [6.205, 8.966, 17.72], [6.014, 4.565, 19.476], [9.778, 8.1, 23.927], [2.668, 10.001, 20.155], [7.98, 0.226, 19.828], [6.276, 8.102, 23.914], [4.407, 5.873, 19.661], [4.528, 6.952, 23.484], [6.295, 1.545, 20.254], [6.276, 2.852, 23.924], [5.696, 9.212, 15.783], [1.024, 3.163, 22.099], [9.775, 5.658, 23.863], [8.034, 8.412, 22.102], [9.446, 7.962, 17.597], [9.773, 4.282, 22.393], [9.775, 2.85, 23.92], [7.899, 3.859, 17.666], [10.346, 7.41, 15.806], [6.981, 5.732, 17.621], [2.774, 4.283, 22.393], [9.758, 9.942, 20.339], [2.781, 8.101, 23.914], [2.361, 8.582, 18.586], [9.781, 0.409, 23.872], [8.866, 3.856, 14.002], [0.636, 7.391, 18.695], [2.775, 2.851, 23.92], [2.781, 9.534, 22.389], [8.034, 0.436, 21.914], [4.529, 5.687, 21.907], [7.399, 3.27, 15.143], [1.026, 1.698, 23.492], [2.782, 0.41, 23.856], [5.233, 1.826, 14.592], [7.507, 7.573, 16.683], [8.163, 9.289, 18.361], [6.434, 2.671, 18.617], [6.278, 4.283, 22.394], [8.024, 3.158, 22.1], [1.025, 6.949, 23.491], [7.245, 9.945, 13.609], [8.309, 5.554, 13.208], [8.025, 5.686, 21.911], [9.723, 3.426, 18.404], [3.55, 5.43, 17.951], [2.628, 7.945, 16.657], [1.023, 0.44, 21.911], [4.213, 9.599, 18.132], [6.284, 9.535, 22.389], [5.305, 3.928, 15.067], [5.697, 7.071, 12.743], [0.865, 0.465, 19.993], [5.145, 4.553, 13.171], [7.725, 0.49, 11.725], [7.064, 7.634, 14.373], [3.017, 3.282, 17.678], [1.594, 5.776, 15.727], [1.09, 9.44, 14.596], [9.139, 1.631, 10.49], [7.617, 0.892, 15.403], [0.894, 1.943, 18.613], [0.782, 9.942, 17.866], [3.315, 2.17, 12.732], [8.602, 2.025, 19.261], [5.72, 7.104, 18.577], [10.455, 4.392, 15.017], [9.811, 1.606, 16.657], [9.22, 6.701, 11.874], [2.84, 7.179, 19.93], [5.73, 1.275, 12.022], [3.146, 9.779, 15.434], [9.414, 8.093, 13.384]]}, "structure_after_r2SCAN": {"cell_angstrom": [10.5, 10.5, 29.0], "elements": "O O Si O O O O Si O O O Si O O O Si O Si Si O O O O O O O Si O Si Si O O O Si O O Si O Si O Si O O O O Si O O Si O Si O O O O Si O O Si O O Si Si O O Si Si O Si Si O O O O Hf O O O O O O O O O Hf Hf O Hf Hf O O Hf O Hf O O O Hf O Hf Hf O O O O O O Hf Hf O O O Hf Hf O O Hf O Hf O O Hf O O O Hf O O O O Hf Hf O Hf O O O Hf O O O O Hf Hf O Mg O Th Th Th Th O O Th O O O O O O O Mg O O Th O", "tags": "1000100110000110010010110010011010101111100110011111001110000100111100112212111222122212111221121121212122212211121212112222122111122211211121211111111111111111111111", "positions_angstrom": [[6.367, 9.1, 9.773], [10.329, 9.98, 5.298], [3.38, 1.358, 6.001], [6.757, 5.049, 8.195], [0.916, 9.307, 9.624], [6.169, 8.656, 5.498], [4.841, 9.188, 7.68], [2.076, 6.649, 12.074], [5.941, 5.382, 15.506], [3.032, 5.545, 5.073], [8.821, 7.913, 5.374], [7.364, 7.682, 6.041], [7.902, 3.769, 6.226], [8.278, 7.33, 10.246], [3.897, 10.052, 13.239], [0.332, 0.782, 6.116], [10.494, 8.426, 7.406], [4.244, 2.064, 8.948], [10.331, 9.633, 8.495], [9.469, 2.91, 8.222], [9.512, 4.142, 10.586], [4.723, 3.605, 8.822], [5.723, 5.302, 10.601], [5.367, 0.891, 9.169], [10.488, 4.592, 6.518], [1.016, 7.548, 5.107], [0.624, 4.434, 10.59], [3.54, 8.05, 5.735], [9.413, 3.357, 6.661], [4.858, 5.603, 11.951], [1.724, 0.406, 11.424], [0.295, 0.471, 7.72], [1.287, 3.187, 11.384], [10.304, 8.426, 5.776], [3.305, 5.822, 11.432], [1.853, 0.997, 5.681], [2.124, 9.511, 10.676], [4.999, 3.062, 16.807], [4.57, 1.001, 13.016], [9.744, 3.985, 19.813], [2.327, 1.922, 11.427], [9.912, 2.078, 5.794], [6.963, 6.157, 5.738], [7.199, 3.182, 9.842], [1.071, 4.698, 9.066], [3.625, 4.202, 5.839], [1.872, 6.428, 7.238], [2.047, 8.191, 11.601], [7.735, 8.321, 9.16], [3.617, 9.559, 9.988], [6.079, 4.29, 9.43], [3.117, 2.05, 10.052], [3.558, 1.579, 7.608], [3.666, 2.724, 5.149], [8.513, 1.625, 13.211], [4.998, 9.796, 9.165], [2.047, 6.592, 13.667], [4.324, 0.111, 5.534], [2.386, 6.914, 5.755], [5.187, 4.408, 6.206], [7.48, 7.823, 7.641], [9.955, 8.462, 14.498], [4.714, 9.126, 6.079], [2.556, 3.998, 7.062], [8.848, 9.219, 15.462], [0.443, 0.585, 16.961], [8.802, 2.906, 9.716], [3.016, 3.888, 15.235], [6.7, 4.818, 6.584], [1.29, 4.928, 7.474], [0.7, 5.85, 11.457], [8.802, 9.606, 9.062], [5.899, 5.24, 23.528], [0.649, 7.994, 21.768], [0.801, 5.266, 19.403], [0.641, 5.266, 21.576], [1.868, 0.792, 16.183], [3.92, 1.709, 18.692], [8.537, 5.965, 18.028], [4.153, 7.996, 21.756], [4.152, 0.02, 21.571], [5.9, -0.01, 23.524], [5.831, 9.163, 19.756], [2.397, 5.241, 23.522], [9.402, 9.114, 22.065], [7.647, 1.276, 23.161], [2.407, 4.099, 19.882], [7.648, 6.525, 23.158], [4.257, -0.022, 19.519], [6.311, 0.423, 17.348], [0.601, 4.189, 17.57], [4.149, 1.278, 23.155], [4.148, 2.744, 21.766], [5.86, 8.576, 17.463], [5.66, 4.197, 19.285], [9.399, 7.678, 23.593], [2.312, 9.622, 19.831], [7.627, -0.149, 19.517], [5.897, 7.681, 23.58], [4.035, 5.486, 19.361], [4.149, 6.53, 23.15], [5.956, 1.16, 19.974], [5.897, 2.431, 23.589], [5.292, 8.706, 15.523], [0.645, 2.741, 21.765], [9.396, 5.236, 23.528], [7.655, 7.99, 21.768], [9.175, 7.717, 17.306], [9.394, 3.86, 22.058], [9.396, 2.429, 23.586], [7.603, 3.526, 17.462], [10.093, 7.116, 15.495], [6.736, 5.417, 17.41], [2.396, 3.862, 22.058], [9.395, 9.486, 20.0], [2.402, 7.68, 23.579], [2.063, 8.203, 18.298], [9.402, -0.012, 23.537], [8.666, 3.682, 13.723], [0.396, 6.971, 18.275], [2.396, 2.43, 23.585], [2.402, 9.113, 22.054], [7.654, 0.015, 21.58], [4.15, 5.265, 21.573], [7.226, 3.108, 14.892], [0.647, 1.277, 23.157], [2.403, -0.011, 23.522], [5.164, 1.54, 14.444], [7.242, 7.254, 16.429], [7.802, 8.973, 18.038], [6.102, 2.345, 18.384], [5.899, 3.862, 22.06], [7.645, 2.737, 21.765], [0.646, 6.527, 23.157], [7.074, 9.772, 13.536], [8.082, 5.448, 13.054], [7.646, 5.265, 21.576], [9.432, 3.0, 18.103], [3.099, 5.12, 17.651], [2.363, 7.605, 16.37], [0.644, 0.018, 21.576], [3.88, 9.271, 17.811], [5.906, 9.113, 22.054], [5.066, 3.684, 14.839], [5.363, 6.969, 12.646], [0.494, 0.035, 19.674], [4.982, 4.364, 12.954], [7.724, 0.218, 11.647], [6.852, 7.402, 14.186], [2.718, 2.878, 17.328], [1.401, 5.55, 15.568], [0.851, 9.229, 14.373], [9.075, 1.513, 10.415], [7.452, 0.747, 15.252], [0.627, 1.528, 18.344], [0.417, 9.547, 17.581], [3.325, 2.038, 12.674], [8.303, 1.615, 18.965], [5.366, 6.725, 18.289], [10.242, 4.188, 14.712], [9.602, 1.313, 16.377], [9.125, 6.545, 11.772], [2.516, 6.826, 19.664], [5.706, 1.054, 11.87], [2.982, 9.371, 15.11], [9.218, 8.014, 13.118]]}, "run_times": ["melt and quench of 2 cells with the learned potential PET-MAD, 64 runs (166 atoms): 3,061 to 6,061 s each on 4 vCPUs (AMD EPYC, Intel Xeon).", "r²SCAN relaxation, 127 runs (166 atoms): 162 to 914 s each on 16 vCPUs (AMD EPYC, Intel Xeon).", "HSE06 single point, 4 runs (166 atoms): 492 to 948 s each on 16 vCPUs (AMD EPYC, Intel Xeon)."]}